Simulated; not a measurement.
{"formula": "KAgZnCl5", "space_group": "C2/c", "property": "altermagnetism and spin splitting", "method": {"name": "r²SCAN+rVV10", "program": "dft", "known_error": "Its classing of a given order agreed with a second analysis for all 137 antiferromagnets in our tests, and r²SCAN overstated the largest splitting by 40% in the one metal that we set against photoemission (Yang et al., arXiv:2405.12575)."}, "notes": ["These values belong to the calculated collinear order, which may well not be the real one, and another order would have others.", "The remaining notes are on the crystal's structure and ground state.", "r²SCAN+rVV10 can choose the wrong magnetic order, or give one to a crystal that really has none."], "caution": "The crystal's structure or ground state is in some doubt; see the notes after the results.", "values": {"is_altermagnet": true, "largest_spin_moment_within_a_sphere_μB": 0.22, "wave_type": "d", "mean_splitting_in_the_top_1_eV_of_filled_states_eV": 0.02, "mean_splitting_in_the_bottom_1_eV_of_empty_states_eV": 0.015, "largest_splitting_in_those_filled_states_eV": 0.077, "is_clearly_below_other_sorts_of_order": false, "best_other_order_less_best_altermagnet_meV_per_magnetic_atom": 0.3}, "structure": {"cell": {"a": 8.35, "b": 11.867, "c": 9.012, "beta": 112.25}, "sites": [["K", "4e", 0, 0.3372, 0.25], ["Ag", "4a", 0, 0, 0], ["Zn", "4e", 0, 0.6756, 0.25], ["Cl", "4e", 0, 0.0699, 0.25], ["Cl", "8f", 0.1129, 0.2238, 0.6051], ["Cl", "8f", 0.1863, 0.4436, 0.9394]], "relaxed_in": "r²SCAN+rVV10", "starting_structure": "a calculated one from the Alexandria database"}, "ground_state": {"method": "r²SCAN+rVV10", "program": "dft", "energy_above_hull_meV_per_atom": 32, "magnetic_order": "antiferromagnetic"}, "notes_on_the_results": {"notes": ["In the calculated order, spins are opposed in all of the Ag–Ag pairs at 4.51 Å. The real crystal's pattern can be another.", "It is an altermagnet, of d-wave type. No translation or inversion takes one spin's atoms to the other's, but a twofold rotation does. So the two spins' bands are split, with a sign that changes across two surfaces through Γ. Of the orders that were searched, the best that isn't an altermagnet lies 3 meV per Ag higher. That compares the best order of each sort on the structure and k-points of the search's rougher runs, and so leaves out what each gains by relaxing. An order that alternates from cell to cell is no altermagnet. For each of the 5 distinct ways to double the cell, the one that is most like this order was also run, with no atom moved from this order's own relaxed structure. The lowest of those, which alternates across the (010) planes, lies within 1 meV per Ag of it, which is too close to rank. The energy that is given for the best other order counts the lowest of the doubled cells too.", "The splittings leave out spin–orbit coupling, and are between each band and the same band of the other spin at its k-point. A mean splitting is over a mesh of 251 k-points that is skewed to keep off the planes where symmetry allows no splitting. The largest splitting found in the top 1 eV of the filled states is 0.077 eV, between −0.36 and −0.28 eV from the valence top, at a point near k = (0.14, 0.57, −0.17). Bands are paired in order of energy, which understates a splitting where they cross. Here k is in the reciprocal axes of the conventional cell.", "The remaining notes are on the crystal's structure and ground state.", "In r²SCAN+rVV10, a gap as narrow as this crystal's is often half the real one, or less."]}, "run_times": {"this_property": ["r²SCAN+rVV10 single point with band energies (16 atoms, 100 k-points, bands at 125 k-points, spin-polarised): 72 s on 16 vCPUs (Intel Xeon).", "r²SCAN+rVV10 single point, 9 runs (spin-polarised): from 9 s (16 atoms, 4×4×4 k-mesh) to 1.8 min (32 atoms, 32 k-points) on 16 vCPUs, summing to 6.1 min.", "Together these used 1.9 vCPU-hours."]}}